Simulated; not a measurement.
{"material": "amorphous SiO₂/largely crystalline HfO₂ with an oxide layer of 50% La and 50% Na, at 10.9×10¹⁴ cations/cm²", "family": "thinner and thicker dipole layers between amorphous silica and largely crystalline hafnia", "design": {"dopant": "Na", "codopant": "La", "share": 50, "cations": 12}, "added_cations_1e14_per_cm2": {"La": 5.44, "Na": 5.44}, "method": "Learned potentials made this structure. NEP89 quenched the two films, and PET-MAD relaxed them, and then, with every mass set to 25 u, melted the middle of the stack at 5000 K, held it at 3200 K for 4.5 ps, cooled it to 1400 K in 9 ps and then to 100 K, and relaxed it. r²SCAN at 500 eV (PAW, Γ point, dipole correction) then relaxed it for up to 12 steps, towards 0.12 eV/Å. Atoms tagged 0 stayed where the potentials put them, and those tagged 2 moved as one body. The undoped stacks' and crystalline oxides' values were calculated beforehand in the DFT code, with the same PAW files. A threshold shift is the vacuum step of a blank, which is the same stack with a layer of HfO₂, less this stack's. The blank's layer has as many cations as this one. What HSE06 adds to the blank is taken from a blank with eight. No cell was tested for whether bonds still join the silica to the hafnia.", "check_against_measurements": "At this dose the method failed its check. With La, Al and Y, mean shifts from the blank were 0.37 V off, where predicting no shift gives 0.29, though the three came out in the measured order. From the stack with no layer, which wasn't the check's zero, they were 0.20 V off. The measured values were interpolated or scaled from other doses, and the other elements and quantities are unchecked at this one. Measured with La alone, in other stacks: −55 mV for each 10¹⁴/cm² (Suarez-Segovia et al., IEEE Electron Device Letters), and −0.35 V from a cap of unknown dose (Sato et al., VLSI Symposium 2008). No measured shift was compared for Na.", "limits": "There is no silicon channel, gate metal or fixed charge, and the layer was put at the interface by hand. The potentials have no explicit long-range electrostatics. PET-MAD's energies favour large dipoles more than r²SCAN's do, so it probably exaggerates differences between layers. The slab's free faces can set its gap. The melt's height is fixed by an assumed volume for each oxide, which the added thickness mostly repeats.", "note": "This is one small glass. Its step scatters from glass to glass by 0.6 to 1.2 V, depending on the layer, so only the mean of many is a prediction. A state's shares are as the DFT code divides it among the atoms, and another division would give other shares.", "zero_of_the_shifts": "The blank only adds HfO₂ to HfO₂, which should shift nothing, yet its vacuum step lies 0.41 ± 0.05 V from that of the stack with no layer, for an unknown cause. So the zero of these shifts is unsure by about that much, and those from the blank were mostly more negative than the measured ones.", "threshold_shift_of_all_cells_V": {"mean": -1.613, "standard_error": 0.081, "cells": 126, "mean_from_the_stack_with_no_layer": -1.198}, "r2SCAN": {"vacuum_step_hafnia_less_silica_eV": -1.16, "slab_gap_eV": 4.17, "highest_filled_state_shares": {"O": 0.95, "Si": 0.03, "Hf": 0.0, "Na": 0.01, "La": 0.01}, "lowest_empty_state_shares": {"O": 0.39, "Si": 0.0, "Hf": 0.61, "Na": 0.0, "La": 0.0}, "threshold_shift_V": -0.497, "largest_force_left_eV_per_angstrom": 0.204, "dopants": {"La": {"effective_coordination_number": 5.29, "oxygen_bond_angstrom": 2.422, "share_of_its_oxygens_on_Si": 0.83, "share_of_its_oxygens_on_Hf": 0.17}, "Na": {"effective_coordination_number": 4.1, "oxygen_bond_angstrom": 2.379, "share_of_its_oxygens_on_Si": 0.74, "share_of_its_oxygens_on_Hf": 0.3}}, "Si_O_Si_bridges": 37, "oxygens_on_one_Si": 22, "O_O_bonds": 0}, "structure_from_the_learned_potentials": {"cell_angstrom": [10.5, 10.5, 30.0], "elements": "O O O O O O O O Si O Si O O O Si O Si O O Si O Si O O Si Si Si O O O Si O O O Si O Si O O O Si O O O O O O O O Si Si Si Si O Si O O O O Si O O Si O Si O Si O O O Si Si Hf O O Hf Hf O O O O Hf O O O O O Hf O Hf O O O O Hf O O Hf O Hf O Hf O O O O O O Hf O O O O Hf Hf Hf O Hf O O Hf O O O Hf O Hf O O O Hf Hf O O Hf O Hf O O O Hf O Hf O O Na O O Na Na O Na La La O O La Na Na O O O O La O O La La", "tags": "001010101101101100101000000111100101010101101000101000101111001110101011212122221212212111121121211212122211222212112122112122122122112111121211111111111111111111111111", "positions_angstrom": [[5.346, 7.885, 5.545], [6.791, 5.822, 5.946], [6.704, 8.765, 9.532], [0.037, 2.566, 6.761], [7.556, 6.264, 14.843], [3.437, 4.273, 8.18], [0.92, 7.042, 12.275], [1.665, 0.792, 5.793], [2.615, 9.849, 14.619], [6.247, 0.87, 10.259], [1.586, 2.216, 6.555], [7.387, 4.938, 10.09], [0.782, 10.392, 10.616], [2.336, 8.826, 7.292], [7.236, 10.331, 9.452], [1.766, 3.5, 9.992], [7.77, 0.373, 6.394], [4.191, 5.452, 5.922], [5.276, 2.198, 12.297], [1.474, 7.513, 7.768], [4.04, 0.076, 11.534], [8.383, 5.905, 6.215], [7.542, 0.557, 7.989], [5.347, 9.317, 7.742], [9.937, 8.491, 6.005], [5.214, 8.133, 8.856], [2.143, 9.734, 5.93], [7.479, 4.664, 12.691], [5.632, 6.286, 11.656], [4.1, 8.066, 9.937], [9.958, 0.674, 10.977], [5.153, 6.782, 7.941], [8.458, 3.424, 8.081], [0.101, 5.795, 14.35], [2.932, 2.97, 8.995], [3.671, 8.812, 13.958], [5.375, 6.476, 6.344], [9.39, 9.73, 14.741], [8.534, 5.994, 7.84], [3.374, 0.77, 14.613], [9.028, 3.075, 6.583], [6.555, 9.14, 15.094], [9.964, 4.796, 9.722], [8.937, 9.77, 6.095], [1.246, 9.943, 13.712], [9.098, 7.178, 5.469], [3.725, 9.862, 5.489], [1.899, 6.135, 6.988], [8.654, 10.476, 10.265], [8.52, 4.809, 8.951], [7.032, 4.821, 14.26], [2.922, 4.879, 6.749], [5.168, 9.394, 6.113], [10.449, 7.977, 7.46], [1.083, 9.351, 17.276], [0.84, 8.941, 5.226], [8.313, 6.94, 11.685], [9.949, 2.321, 10.669], [7.691, 3.593, 15.103], [6.837, 2.658, 16.176], [6.382, 10.398, 5.68], [2.355, 1.893, 7.942], [10.348, 0.325, 14.033], [4.102, 2.332, 9.88], [4.828, 1.351, 10.976], [8.192, 1.866, 5.886], [1.092, 5.608, 13.068], [2.261, 3.598, 5.957], [1.559, 7.35, 9.351], [8.988, 4.465, 5.731], [0.301, 3.728, 10.65], [7.123, 5.847, 11.524], [3.921, 2.372, 24.349], [1.522, 9.099, 18.843], [2.632, 4.125, 24.719], [5.536, 7.443, 19.217], [1.255, 4.124, 23.249], [0.133, 9.374, 22.952], [7.913, 5.867, 22.758], [7.907, 9.369, 22.758], [2.58, 5.187, 13.509], [3.917, 9.372, 24.349], [5.428, 4.851, 14.499], [5.386, 5.873, 22.951], [5.071, 7.622, 24.77], [6.774, 4.168, 21.059], [2.659, 9.372, 22.766], [5.799, 4.023, 19.212], [10.29, 3.927, 17.339], [0.365, 4.281, 19.25], [9.509, 5.921, 19.047], [7.877, 7.621, 24.71], [6.749, 0.544, 21.216], [3.78, 10.353, 18.847], [1.254, 7.625, 23.25], [4.407, 5.477, 19.65], [2.626, 0.622, 24.72], [2.746, 9.576, 20.493], [2.412, 2.938, 16.185], [3.923, 5.872, 24.347], [9.178, 0.538, 20.488], [6.506, 4.123, 23.244], [6.895, 5.856, 19.015], [10.318, 7.625, 24.774], [5.073, 4.122, 24.771], [2.629, 7.625, 24.722], [2.303, 9.43, 16.176], [1.785, 4.156, 20.999], [9.166, 9.372, 24.341], [2.663, 5.876, 22.765], [0.135, 2.374, 22.953], [5.382, 9.374, 22.954], [4.288, 2.62, 19.485], [9.168, 2.373, 24.342], [5.348, 0.727, 19.726], [0.703, 2.262, 16.74], [5.069, 0.623, 24.773], [2.594, 2.218, 20.594], [7.876, 0.625, 24.706], [10.316, 0.623, 24.77], [0.044, 7.643, 19.359], [3.939, 7.869, 20.402], [7.879, 4.125, 24.719], [4.013, 0.644, 21.19], [6.499, 0.624, 23.241], [7.91, 2.381, 22.758], [8.057, 9.338, 20.587], [0.138, 5.875, 22.958], [10.32, 4.121, 24.772], [1.476, 0.614, 21.082], [1.252, 0.624, 23.248], [9.167, 5.871, 24.344], [6.839, 2.176, 19.282], [9.003, 8.879, 18.843], [6.502, 7.624, 23.24], [1.464, 7.708, 21.05], [2.792, 6.115, 20.633], [9.356, 3.862, 20.519], [9.286, 7.613, 20.98], [2.661, 2.37, 22.767], [8.145, 5.884, 20.639], [5.383, 2.374, 22.953], [8.207, 2.17, 20.736], [6.755, 7.511, 21.038], [5.576, 1.959, 15.412], [3.76, 1.174, 16.93], [6.272, 3.75, 17.266], [0.282, 0.261, 17.2], [3.946, 5.782, 10.298], [8.266, 5.235, 17.091], [0.184, 1.654, 14.857], [0.985, 5.87, 16.409], [5.484, 0.159, 13.778], [9.268, 7.518, 13.684], [1.541, 5.98, 19.046], [5.129, 7.414, 17.322], [2.355, 8.807, 11.216], [7.471, 2.767, 11.407], [9.909, 7.312, 10.062], [6.417, 9.427, 19.189], [9.642, 0.629, 12.588], [0.495, 4.37, 12.104], [7.833, 1.516, 16.721], [5.218, 7.239, 15.132], [0.193, 8.006, 17.06], [1.377, 2.513, 18.915], [3.687, 3.291, 14.252], [8.244, 9.823, 16.824]]}, "structure_after_r2SCAN": {"cell_angstrom": [10.5, 10.5, 30.0], "elements": "O O O O O O O O Si O Si O O O Si O Si O O Si O Si O O Si Si Si O O O Si O O O Si O Si O O O Si O O O O O O O O Si Si Si Si O Si O O O O Si O O Si O Si O Si O O O Si Si Hf O O Hf Hf O O O O Hf O O O O O Hf O Hf O O O O Hf O O Hf O Hf O Hf O O O O O O Hf O O O O Hf Hf Hf O Hf O O Hf O O O Hf O Hf O O O Hf Hf O O Hf O Hf O O O Hf O Hf O O Na O O Na Na O Na La La O O La Na Na O O O O La O O La La", "tags": "001010101101101100101000000111100101010101101000101000101111001110101011212122221212212111121121211212122211222212112122112122122122112111121211111111111111111111111111", "positions_angstrom": [[5.346, 7.885, 5.545], [6.791, 5.822, 5.946], [6.707, 8.717, 9.515], [0.037, 2.566, 6.761], [7.669, 5.771, 14.735], [3.437, 4.273, 8.18], [1.066, 6.796, 12.168], [1.665, 0.792, 5.793], [2.502, 9.465, 14.305], [6.32, 0.797, 10.266], [1.586, 2.216, 6.555], [7.361, 5.114, 10.036], [0.854, 10.392, 10.419], [2.336, 8.826, 7.292], [7.26, 10.266, 9.398], [1.759, 3.444, 9.98], [7.77, 0.373, 6.394], [4.191, 5.452, 5.922], [5.266, 1.997, 12.276], [1.474, 7.513, 7.768], [4.002, 0.002, 11.283], [8.383, 5.905, 6.215], [7.542, 0.557, 7.989], [5.347, 9.317, 7.742], [9.937, 8.491, 6.005], [5.214, 8.133, 8.856], [2.143, 9.734, 5.93], [7.568, 4.366, 12.498], [5.902, 6.345, 12.066], [4.196, 7.914, 10.016], [9.991, 0.587, 10.761], [5.153, 6.782, 7.941], [8.458, 3.424, 8.081], [0.663, 5.456, 14.315], [2.932, 2.97, 8.995], [3.521, 8.462, 13.529], [5.375, 6.476, 6.344], [9.224, 9.463, 14.388], [8.534, 5.994, 7.84], [3.28, 0.37, 14.353], [9.028, 3.075, 6.583], [6.389, 8.728, 14.839], [9.951, 4.756, 9.735], [8.937, 9.77, 6.095], [1.107, 9.615, 13.423], [9.098, 7.178, 5.469], [3.725, 9.862, 5.489], [1.899, 6.135, 6.988], [8.728, 10.312, 10.087], [8.52, 4.809, 8.951], [7.092, 4.402, 14.066], [2.922, 4.879, 6.749], [5.168, 9.394, 6.113], [10.449, 7.977, 7.46], [0.885, 8.865, 16.84], [0.84, 8.941, 5.226], [8.555, 6.751, 11.816], [9.922, 2.23, 10.494], [7.677, 3.036, 14.727], [6.847, 2.164, 15.874], [6.382, 10.398, 5.68], [2.355, 1.893, 7.942], [10.232, 0.04, 13.743], [4.158, 2.356, 9.842], [4.854, 1.288, 10.869], [8.192, 1.866, 5.886], [1.367, 5.345, 12.857], [2.261, 3.598, 5.957], [1.542, 7.327, 9.338], [8.988, 4.465, 5.731], [0.274, 3.623, 10.585], [7.306, 5.765, 11.594], [3.678, 1.827, 23.923], [1.283, 8.493, 18.396], [2.389, 3.58, 24.293], [5.266, 6.901, 18.709], [1.012, 3.579, 22.824], [-0.11, 8.83, 22.527], [7.67, 5.322, 22.333], [7.665, 8.824, 22.332], [2.928, 4.899, 12.926], [3.675, 8.827, 23.924], [5.484, 4.41, 14.287], [5.143, 5.328, 22.526], [4.829, 7.077, 24.344], [6.502, 3.642, 20.63], [2.416, 8.828, 22.341], [5.567, 3.495, 18.783], [10.148, 3.487, 17.001], [0.127, 3.763, 18.916], [9.285, 5.404, 18.718], [7.634, 7.076, 24.285], [6.498, -0.008, 20.793], [3.486, 9.859, 18.432], [1.012, 7.08, 22.825], [4.159, 4.935, 19.208], [2.384, 0.078, 24.295], [2.491, 9.033, 20.058], [2.334, 2.588, 15.93], [3.68, 5.327, 23.921], [8.919, -0.012, 20.049], [6.264, 3.579, 22.818], [6.657, 5.356, 18.6], [10.075, 7.08, 24.348], [4.831, 3.578, 24.346], [2.386, 7.08, 24.297], [2.165, 8.91, 15.801], [1.553, 3.622, 20.603], [8.923, 8.827, 23.916], [2.42, 5.331, 22.34], [-0.107, 1.83, 22.527], [5.139, 8.83, 22.528], [4.05, 2.085, 19.058], [8.925, 1.829, 23.917], [5.092, 0.181, 19.309], [0.611, 1.854, 16.44], [4.826, 0.079, 24.348], [2.37, 1.672, 20.181], [7.633, 0.08, 24.281], [10.073, 0.078, 24.345], [-0.211, 7.119, 19.009], [3.683, 7.335, 19.935], [7.636, 3.581, 24.294], [3.775, 0.082, 20.781], [6.256, 0.079, 22.816], [7.667, 1.836, 22.333], [7.783, 8.793, 20.168], [-0.104, 5.33, 22.532], [10.078, 3.577, 24.347], [1.234, 0.073, 20.655], [1.01, 0.079, 22.823], [8.925, 5.326, 23.919], [6.564, 1.623, 18.869], [8.765, 8.321, 18.445], [6.259, 7.079, 22.815], [1.221, 7.178, 20.646], [2.579, 5.592, 20.214], [9.079, 3.305, 20.11], [9.038, 7.105, 20.611], [2.418, 1.825, 22.341], [7.866, 5.373, 20.236], [5.14, 1.83, 22.528], [7.951, 1.613, 20.3], [6.497, 6.988, 20.624], [5.59, 1.393, 15.182], [3.648, 0.75, 16.591], [6.241, 3.284, 16.904], [0.193, -0.178, 16.824], [4.114, 5.695, 10.853], [8.165, 4.79, 16.801], [0.125, 1.346, 14.558], [1.338, 5.319, 16.35], [5.418, -0.291, 13.446], [9.601, 7.085, 13.862], [1.312, 5.466, 18.657], [4.817, 6.807, 16.853], [2.317, 8.727, 11.072], [7.738, 2.227, 11.868], [9.921, 7.228, 10.089], [6.158, 8.888, 18.739], [9.56, 0.526, 12.343], [0.494, 4.145, 12.08], [7.927, 1.147, 16.49], [5.134, 6.788, 14.556], [-0.094, 7.616, 16.47], [1.154, 2.0, 18.556], [3.702, 2.905, 14.026], [8.062, 9.42, 16.484]]}, "run_times": ["melt and quench of 2 cells with the learned potential PET-MAD, 64 runs (168 atoms): 3,001 to 10,819 s each on 4 vCPUs (AMD EPYC, Intel Xeon).", "r²SCAN relaxation, 126 runs (168 atoms): 140 to 1,086 s each on 16 vCPUs (AMD EPYC, Intel Xeon).", "HSE06 single point, 4 runs (168 atoms): 629 to 934 s each on 16 vCPUs (AMD EPYC, Intel Xeon)."]}